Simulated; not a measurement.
{"series": "Knocking O, kicked with any ligands of its own, off bare cubic TaN(100), along the normal, after a modification (N replaced by O)", "what_changes": "the coverage, and with it the site", "about": "These values are gathered from the members' own records, and the series may have further members that aren't given here. A pair of members is compared in the methods that have both. The methods disagree on it if two put it in opposite orders, each by more than any stated margin, and it's otherwise too close to tell if one is within that margin. Signs are counted likewise. A percentage is null where the mean size is within the margin. Agreement between methods doesn't show that they're right.", "quantities": [{"quantity": "the least kick that takes it off, in eV", "methods_and_checks": ["Molecular dynamics in r²SCAN in VASP, on few k-points, with each threshold found to within 3%. Where surfaces are compared, each has one site, chosen for its few bonds to the host, and beside a foreign atom if any is. It needn't be the easiest site. A group's atoms all get the same velocity, and the threshold for a recoil of just one of them could be quite different. A sample was searched again in other functionals. Three thresholds in r²SCAN were checked against electron-beam damage. A threshold's largest part is the energy to free an atom, which was checked by 24 elements' cohesive energies, without zero-point or spin–orbit terms. In r²SCAN those are a mean of 0.36 eV (6%) off, and the differences between elements 0.51 eV (25%), of which 94% have the right sign. The three thresholds meet the marks that were set beforehand, and those differences miss theirs, of 20%. Neither check has a surface of this sort, so it's unchecked."], "members": [{"member": "1 in the cell, or 1.3 per nm²: O from atom 63, with 1 bond to Ta", "note": "Its own record lists doubts.", "r²SCAN": 8.97}, {"member": "2 in the cell, or 2.6 per nm²: O from atom 62, with 1 bond to Ta", "note": "Its own record lists doubts.", "r²SCAN": 8.96}, {"member": "4 in the cell, or 5.2 per nm²: O from atom 62, with 2 bonds to Ta", "note": "Its own record lists doubts.", "r²SCAN": 8.87}, {"member": "6 in the cell, or 7.8 per nm²: O from atom 56, with 2 bonds to Ta", "r²SCAN": 9.03}, {"member": "8 in the cell, or 10.4 per nm²: O from atom 56, with 2 bonds to Ta", "note": "Its own record lists doubts.", "r²SCAN": 9.09}]}, {"quantity": "the frozen removal energy, in eV", "methods_and_checks": ["In VASP, on few k-points. The energy to take the kicked atoms far away with every atom frozen, theirs and the slab's, as single points on the r²SCAN structure. The slab and the free atoms are each neutral, and each the lowest that a few starting spins led to. The other methods start from r²SCAN's electronic states, and only rVV10 has long-range dispersion. Nothing relaxes, so it's more than a desorption energy. It can't be measured."], "members": [{"member": "1 in the cell, or 1.3 per nm²: O from atom 63, with 1 bond to Ta", "note": "Its own record lists doubts.", "r²SCAN": 8.78, "r²SCAN+rVV10": 8.95, "PBEsol": 9.23, "RPBE": 8.53}, {"member": "2 in the cell, or 2.6 per nm²: O from atom 62, with 1 bond to Ta", "note": "Its own record lists doubts.", "r²SCAN": 8.68, "r²SCAN+rVV10": 8.72, "PBEsol": 9.19, "RPBE": 8.45}, {"member": "4 in the cell, or 5.2 per nm²: O from atom 62, with 2 bonds to Ta", "note": "Its own record lists doubts.", "r²SCAN": 8.25, "r²SCAN+rVV10": 8.29, "PBEsol": 8.65, "RPBE": 7.78}, {"member": "6 in the cell, or 7.8 per nm²: O from atom 56, with 2 bonds to Ta", "r²SCAN": 8.71, "r²SCAN+rVV10": 8.8, "PBEsol": 9.12, "RPBE": 8.18}, {"member": "8 in the cell, or 10.4 per nm²: O from atom 56, with 2 bonds to Ta", "note": "Its own record lists doubts.", "r²SCAN": 8.72, "r²SCAN+rVV10": 8.8, "PBEsol": 9.11, "RPBE": 8.18}], "agreement": {"margin": 0.1, "all methods": {"on_each_member's_sign": {"agree": 5, "disagree": 0}, "on_each_pair's_order": {"agree": 4, "disagree": 0, "too_close_to_tell": 6}}, "r²SCAN+rVV10 against r²SCAN": {"on_each_member's_sign": {"agree": 5, "disagree": 0}, "on_each_pair's_order": {"agree": 4, "disagree": 0, "too_close_to_tell": 6}, "mean_difference": 0.084, "mean_absolute_difference_as_percent_of_the_mean_size": 1.0, "mean_absolute_difference_in_changes_between_members_as_percent_of_their_mean_size": 28.2}, "PBEsol against r²SCAN": {"on_each_member's_sign": {"agree": 5, "disagree": 0}, "on_each_pair's_order": {"agree": 4, "disagree": 0, "too_close_to_tell": 6}, "mean_difference": 0.432, "mean_absolute_difference_as_percent_of_the_mean_size": 5.0, "mean_absolute_difference_in_changes_between_members_as_percent_of_their_mean_size": 26.4}, "RPBE against r²SCAN": {"on_each_member's_sign": {"agree": 5, "disagree": 0}, "on_each_pair's_order": {"agree": 4, "disagree": 0, "too_close_to_tell": 6}, "mean_difference": -0.404, "mean_absolute_difference_as_percent_of_the_mean_size": 4.7, "mean_absolute_difference_in_changes_between_members_as_percent_of_their_mean_size": 81.8}}}]}